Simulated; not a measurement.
{"formula": "Sr2Au4GeSb3", "space_group": "P-4m2", "property": "Mössbauer parameters", "of": {"nucleus": "197Au"}, "method": {"name": "r²SCAN+rVV10", "program": "dft", "known_error": "Those of linear gold(I) were 11 to 38% too small, and those of square-planar gold(III) up to 1.9 mm/s off, most of all where the measured one is near zero."}, "notes": ["Spin–orbit coupling is left out, which can move the gradients at and beside Au and Sb. In our tests it moved some heavy elements' by next to nothing, and Bi's in Bi₂Se₃ by over half.", "The line was fitted to shifts from −1.47 to +2.45 mm/s, so one outside that range may be further off."], "structure": {"cell": {"a": 4.643, "c": 11.304}, "sites": [["Sr", "2g", 0, 0.5, 0.2459], ["Au", "1a", 0, 0, 0], ["Au", "1b", 0.5, 0.5, 0], ["Au", "2g", 0, 0.5, 0.6295], ["Ge", "1c", 0.5, 0.5, 0.5], ["Sb", "1d", 0, 0, 0.5], ["Sb", "2g", 0, 0.5, 0.8645]], "relaxed_in": "r²SCAN+rVV10", "starting_structure": "a calculated one from the Alexandria database"}, "values": {"sites": {"Au1": {"isomer_shift_mm_per_s": null, "quadrupole_splitting_mm_per_s": -0.87, "Vzz_1e21_V_per_m2": -8.21, "asymmetry": 0, "Vzz_axis": "along c"}, "Au2": {"isomer_shift_mm_per_s": null, "quadrupole_splitting_mm_per_s": -0.79, "Vzz_1e21_V_per_m2": -7.49, "asymmetry": 0, "Vzz_axis": "along c"}, "Au3": {"isomer_shift_mm_per_s": null, "quadrupole_splitting_mm_per_s": -0.96, "Vzz_1e21_V_per_m2": -8.79, "asymmetry": 0.39, "Vzz_axis": "along c (towards a neighbouring Sb)"}}}, "ground_state": {"method": "r²SCAN+rVV10", "program": "dft", "energy_above_hull_meV_per_atom": 63, "magnetic_order": "none"}, "notes_on_the_results": {"notes": ["The parameters are for atoms at rest. Velocities are for the γ ray of 77.3 keV. The splitting has the sign of eQVzz, for the ground level's tabulated quadrupole moment Q of +547 mb (Stone, IAEA, INDC(NDS)-0833, 2021). A site's number counts its element's sites in the structure's order.", "At Au1 the isomer shift comes out as +1.04 mm/s.", "At Au2 the isomer shift comes out as +1.05 mm/s.", "At Au3 the isomer shift comes out as +2.66 mm/s.", "By Löwdin's projections in the DFT code, Au1's d orbitals hold 9.71 electrons, and dxy + dx²−y² − (dxz + dyz)/2 − dz² is +0.03, with z along the axis of Vzz; Au2's d orbitals hold 9.71 electrons, and dxy + dx²−y² − (dxz + dyz)/2 − dz² is +0.03, with z along the axis of Vzz; Au3's d orbitals hold 9.61 electrons, and dxy + dx²−y² − (dxz + dyz)/2 − dz² is 0.00, with z along the axis of Vzz. These counts move charge from anions to cations, so they compare only between sites with like neighbours, and to about 0.03 electron. A positive imbalance makes Vzz more positive, but uneven p orbitals, which aren't counted, often outweigh it.", "The isomer shift is against a source in Pt, from the density at the nucleus by a straight line that is fitted to the measured shifts of 12 sites. It misses those by nearly a fifth of their range, so the shift isn't given as a value."]}, "run_times": {"this_property": ["r²SCAN+rVV10 single point with electric field gradients (10 atoms, 1,620 k-points): 83 s on 4 vCPUs (Intel Xeon).", "r²SCAN+rVV10 single point with electric field gradients on a coarser k-mesh as a check (10 atoms, 768 k-points): 77 s on 4 vCPUs (Intel Xeon).", "r²SCAN+rVV10 single point (10 atoms, 384 k-points): 53 s on 4 vCPUs (AMD EPYC).", "Together these used 14 vCPU-minutes."]}}